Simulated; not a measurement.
{"formula": "Zn3Al", "space_group": "C2/m", "property": "relaxed structure and formation energy", "method": {"name": "r²SCAN", "program": "dft", "known_error": "On alloys and other crystals with few anions or none in our tests, it missed measured formation enthalpies by 0.05 eV per atom and volumes by 1.5% on average. Its competing phases and elements may have used any of our builds. Put on one zero, their energies agreed within 0.13 meV per atom in nine of ten, but about one magnetic run in fifty ended in another state."}, "notes": ["A learned potential took the relaxation's first steps, and DFT finished it. No distortion of lower symmetry was looked for, except any that an order of spins or orbitals brings, so the crystal may be unstable against one.", "The hull is built from a list of measured and predicted phases of these elements, in the same method. Most of those were relaxed by a learned potential and then loosely by DFT, which in a few left the potential's cell as it was.", "The states at the Fermi level are averaged over about 0.1 eV.", "A label such as Zn1 counts that element's sites, in the structure's order.", "The formation energy is relative to hcp Zn and fcc Al.", "Our list of phases has no other structure of this formula, so none was compared."], "structure": {"cell": {"a": 8.865, "b": 2.882, "c": 4.718, "beta": 98.77}, "sites": [["Zn", "2a", 0, 0, 0], ["Zn", "4i", 0.2497, 0, 0.7516], ["Al", "2d", 0, 0.5, 0.5]], "relaxed_in": "r²SCAN", "before_relaxation": {"source": "a calculated one from the Alexandria database", "space_group": "C2/m", "cell": {"a": 9.309, "b": 2.845, "c": 4.738, "beta": 97.08}, "sites": [["Zn", "2a", 0, 0, 0], ["Zn", "4i", 0.2499, 0, 0.7516], ["Al", "2d", 0, 0.5, 0.5]]}}, "values": {"formation_energy_eV_per_atom": 0.036, "energy_above_hull_meV_per_atom": 36, "cohesive_energy_eV_per_atom": 1.97, "band_gap_eV": 0.0, "states_at_fermi_level_per_eV_per_atom": 0.28, "unenhanced_sommerfeld_coefficient_mJ_per_K2_per_mol_of_atoms": 0.65, "density_g_per_cm3": 6.22, "volume_Å3_per_atom": 14.89, "magnetic_order": "none", "dimensions_of_bonding": 3, "is_polar": false, "nearest_neighbours_Å": {"Zn–Zn": 2.66, "Zn–Al": 2.67}, "neighbours": {"Zn1": "8 Zn (2 at 2.66, 4 at 2.75 and 2 at 2.88 Å) and 4 Al at 2.76 Å [cuboctahedron]", "Zn2": "9 Zn at 2.66 to 2.88 Å and 3 Al (1 at 2.67 and 2 at 2.75 Å) [cuboctahedron]", "Al": "10 Zn (2 at 2.67, 4 at 2.75 and 4 at 2.76 Å) and 2 Al at 2.88 Å [cuboctahedron]"}, "lowest_mixture_of_other_formulas": [{"formula": "Zn", "share_of_atoms": 0.75}, {"formula": "Al", "share_of_atoms": 0.25}], "energy_above_that_mixture_meV_per_atom": 36}, "notes_on_the_results": {"notes": ["The relaxed crystal is itself among the listed phases, one from Alexandria.", "No lower state came from starting with parallel spins."]}, "run_times": {"relaxation_and_ground_state": ["The learned potential PET-MAD, first guess at the structure, which DFT may not use (4 atoms): 12 s on 4 vCPUs (AMD EPYC).", "r²SCAN single point, 4 runs (4 atoms): from 8 s (576 k-points, light settings) to 13 s (576 k-points, spin-polarised, light settings) on 4 vCPUs (AMD EPYC), summing to 42 s.", "r²SCAN relaxation (4 atoms, 640 k-points, 10 steps): 26 s on 4 vCPUs (AMD EPYC).", "r²SCAN relaxation (4 atoms, 3,960 k-points, 8 steps): 26 s on 16 vCPUs (AMD EPYC).", "r²SCAN single point with band energies (4 atoms, 784 k-points, bands at 1,014 k-points): 8 s on 16 vCPUs (AMD EPYC).", "Together these used 14 vCPU-minutes."]}}